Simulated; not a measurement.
{"formula": "La2MgAl3", "space_group": "P6_3/mmc", "property": "optical response and colour of a metal", "method": {"name": "r²SCAN", "program": "dft", "known_error": "In our tests on 21 metals, its reflectance near 633 nm missed the measured one by 4 percentage points in the median, but by 19 to 28 in copper, TiN and AuAl₂, and in an earlier test by 38 in VN."}, "notes": ["The spectrum is that of independent particles, without local fields or spin–orbit coupling. The free electrons' damping isn't calculated, but taken as 0.1 eV. The transitions between bands are smeared by 0.1 eV, and their lifetimes, which would smooth peaks and dips, are left out.", "A reflectance is a flat surface's at normal incidence, and the colour is that of its mirror reflection in daylight. They and ε are means over polarisations. The film is free-standing and has that mean ε, and the sunlight is AM1.5G. The sphere is far smaller than the wavelength, and a value for a range is a mean over photon energy.", "r²SCAN misplaces the f levels of La, so the transitions from or to them are unreliable.", "The lowest plasmon is taken as the first energy at which ε₁ rises through zero with an ε₂ under 2, or under 5 if that zero is sharp. The strongest peak of energy loss can lie far higher. Over 8 eV ε₁ often grazes zero, so the plasmon can be many eV wide, and another zero could have counted. Its energy hasn't been tested against measurement."], "values": {"unscreened_plasma_energy_of_free_electrons_eV": 3.03, "least_unscreened_plasma_energy_over_polarisations_eV": 2.94, "polarisation_of_plasmon_and_onset": "none, as they are those of the mean ε", "lowest_plasmon_eV": 12.43, "interband_onset_eV": null, "reflectance_percent": {"450 nm": 63, "550 nm": 65, "633 nm": 61, "650 nm": 61}, "permittivity_at_633_nm": {"ε1": -1.2, "ε2": 29}, "interband_ε2": {"0.5 eV": 63, "0.75 eV": 54, "1 eV": 43, "1.25 eV": 38, "1.5 eV": 31, "2 eV": 30, "3 eV": 13, "5 eV": 7.1}, "plasmonic_quality_−ε1/ε2_at_633_nm": 0.04, "colour_CIELAB": {"L*": 84, "a*": -3, "b*": 1, "C*": 3}, "sunlight_absorbed_by_an_opaque_piece_percent": 37, "daylight_through_a_10_nm_film_percent": 15, "width_of_hyperbolic_range_eV": 0.0, "absorption_of_a_small_sphere_in_water_um2_per_um3": {"400 to 700 nm": 12, "700 to 1350 nm": 4.0}, "mean_interband_ε2_from_800_to_2500_nm": 45}, "structure": {"cell": {"a": 5.935, "c": 9.286}, "sites": [["La", "4f", "1/3", "2/3", 0.0789], ["Mg", "2a", 0, 0, 0], ["Al", "6h", 0.8246, 0.6492, 0.25]], "relaxed_in": "r²SCAN", "starting_structure": "a calculated one from the Alexandria database"}, "ground_state": {"method": "r²SCAN", "program": "dft", "energy_above_hull_meV_per_atom": 0, "magnetic_order": "none"}, "notes_on_the_results": {"notes": ["The free electrons' plasma energy is 3.03 eV (2.9 across c and 3.2 along c). The mean ε₁ first rises through zero at 0.45 eV, but with an ε₂ of 70 that is too damped to count as a plasmon. The lowest zero that is sharp, or has little loss, is the plasmon at 12.43 eV.", "The mean ε₂ of the transitions between bands is already over 1 at 0.3 eV, the lowest energy that is looked at, so no onset is given. A clear window, in which it stays under 1 just above the plasmon, is looked for only where the plasmon lies under 5 eV.", "At 633 nm, by axis, ε is −5.3 + 29i across c and 7.0 + 30i along c. Depending on the polarisation, it reflects 63% across c and 57% along c, a contrast of 6 points.", "The absorption of a small sphere of it in water has no strong, clear peak between 0.5 and 5 eV, but rises to 75 μm² per μm³ by 5 eV. The sphere's plasmon needs ε₁ near −3.5 and a small ε₂.", "From 0.85 eV to 2.16 eV, ε₁ is negative for one polarisation and positive for another, and that is the widest of several such stretches. But to count as hyperbolic it has to be larger in size than ε₂ in both, and no such range is 0.05 eV wide. Within that stretch it comes nearest at 2.02 eV, where ε is −6.2 + 29i across c and 6.7 + 32i along c."]}, "run_times": {"this_property": ["r²SCAN single point with independent-particle optics (12 atoms, 320 k-points, 171 bands, k·p interpolation between the k-points): 1.8 min on 4 vCPUs (AMD EPYC)."]}}